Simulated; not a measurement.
{"formula": "Rb7H5Cl", "space_group": "Cmcm", "property": "band gap", "method": {"name": "HSE06, without phonons or spin–orbit coupling", "program": "dft", "known_error": "In our tests HSE06 closed several narrow gaps, of up to 0.3 eV, and an optical one of 0.75 eV. A zero can also be false where the real crystal has a lower symmetry."}, "notes": ["The calculation keeps the crystal's symmetry, so it could miss a gap that needs orbitals or charges to order, or atoms to pair."], "values": {"band_gap_eV": 0.0}, "structure": {"cell": {"a": 4.205, "b": 14.327, "c": 27.821}, "sites": [["Rb", "4c", 0, 0.4021, 0.25], ["Rb", "8f", 0, 0.0892, 0.5943], ["Rb", "8f", 0, 0.1525, 0.1649], ["Rb", "8f", 0, 0.3625, 0.5311], ["H", "4a", 0, 0, 0], ["H", "8f", 0, 0.2688, 0.0687], ["H", "8f", 0, 0.4572, 0.621], ["Cl", "4c", 0, 0.7202, 0.25]], "relaxed_in": "r²SCAN+rVV10", "starting_structure": "a calculated one from the Alexandria database"}, "ground_state": {"method": "r²SCAN+rVV10", "program": "dft", "energy_above_hull_meV_per_atom": 71, "band_gap_eV": 0.0, "magnetic_order": "none"}, "notes_on_the_results": {"notes": ["The remaining notes are on the crystal's structure and ground state.", "The ground state's Fermi level lies about 0.7 eV above a gap of about 2.1 eV, with 2 electrons between them for every 26 atoms."]}, "run_times": {"this_property": ["HSE06 single point with band energies (26 atoms, 15 k-points, bands at 9 k-points): 45 s on 32 vCPUs (Intel Xeon)."]}}